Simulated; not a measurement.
{"formula": "Sc4Cu3Al", "space_group": "P4/mmm", "property": "electric field gradients and quadrupole couplings", "method": {"name": "r²SCAN", "program": "dft", "known_error": "In our tests on 74 crystals, 83 quadrupole couplings of various elements lay typically 10% from the measured ones, and within 25% four times in five, though small ones can be far off."}, "notes": ["The gradients are for atoms at rest. Vzz is the tensor's principal value of largest size. A coupling is the size of eQVzz/h, for the isotope's tabulated quadrupole moment Q (Stone, IAEA, INDC(NDS)-0833, 2021). A site's number counts its element's sites in the structure's order."], "caution": "Some of these results are doubtful; see the notes after them.", "structure": {"cell": {"a": 4.62, "c": 6.627}, "sites": [["Sc", "4i", 0, 0.5, 0.2397], ["Cu", "1a", 0, 0, 0], ["Cu", "1b", 0, 0, 0.5], ["Cu", "1c", 0.5, 0.5, 0], ["Al", "1d", 0.5, 0.5, 0.5]], "relaxed_in": "r²SCAN", "starting_structure": "a calculated one from the Alexandria database"}, "values": {"sites": {"Sc": {"Vzz_1e21_V_per_m2": -0.11, "asymmetry": 0.22, "isotope": "45Sc", "quadrupole_coupling_size_MHz": 0.591, "highest_NQR_line_MHz": 0.126}, "Cu1": {"Vzz_1e21_V_per_m2": 0.73, "asymmetry": 0.0, "Vzz_axis": "along c", "isotope": "63Cu", "quadrupole_coupling_size_MHz": 3.88, "highest_NQR_line_MHz": 1.94}, "Cu2": {"Vzz_1e21_V_per_m2": 0.85, "asymmetry": 0.0, "Vzz_axis": "along c", "isotope": "63Cu", "quadrupole_coupling_size_MHz": 4.5, "highest_NQR_line_MHz": 2.25}, "Cu3": {"Vzz_1e21_V_per_m2": -0.51, "asymmetry": 0.0, "Vzz_axis": "along c", "isotope": "63Cu", "quadrupole_coupling_size_MHz": 2.72, "highest_NQR_line_MHz": 1.36}, "Al": {"Vzz_1e21_V_per_m2": -0.64, "asymmetry": 0.0, "isotope": "27Al", "quadrupole_coupling_size_MHz": 2.26, "highest_NQR_line_MHz": 0.677}}}, "ground_state": {"method": "r²SCAN", "program": "dft", "energy_above_hull_meV_per_atom": 23, "magnetic_order": "none"}, "notes_on_the_results": {"notes": ["At Cu2, a coarser mesh of k-points changes the gradient by 13%.", "At Cu3, a coarser mesh of k-points changes the gradient by 9%.", "By Löwdin's projections, Cu1's d orbitals hold 9.68 electrons, and dxy + dx²−y² − (dxz + dyz)/2 − dz² is 0.00, with z along the axis of Vzz; Cu2's d orbitals hold 9.69 electrons, and dxy + dx²−y² − (dxz + dyz)/2 − dz² is 0.00, with z along the axis of Vzz; Cu3's d orbitals hold 9.68 electrons, and dxy + dx²−y² − (dxz + dyz)/2 − dz² is −0.01, with z along the axis of Vzz. These counts move charge from anions to cations, so they compare only between sites with like neighbours, and to about 0.03 electron. A positive imbalance makes Vzz more positive, but uneven p orbitals, which aren't counted, often outweigh it.", "At Sc and Al, a coarser mesh of k-points may change the gradient by up to a quarter, or by 0.04 × 10²¹ V/m² where it is small."]}, "run_times": {"this_property": ["r²SCAN single point with electric field gradients (8 atoms, 2,704 k-points): 15 s on 16 vCPUs (AMD EPYC).", "r²SCAN single point with electric field gradients (8 atoms, 1,372 k-points): 34 s on 4 vCPUs (AMD EPYC).", "r²SCAN single point (8 atoms, 640 k-points): 24 s on 4 vCPUs (AMD EPYC).", "Together these used 7.9 vCPU-minutes."]}}